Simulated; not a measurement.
{"formula": "K2OsCOBr5", "space_group": "Pnma", "property": "magnetic ground state among collinear orders", "method": {"name": "r²SCAN+rVV10", "program": "dft", "known_error": "On insulators without a U in our tests, it told rightly whether a magnet has a net moment or is an antiferromagnet in 124 of 135, missed measured ordered moments by 0.4 μB on average, and gave an order to 9 of 22 that really have none. Its competing phases and elements may have used any of our builds. Put on one zero, their energies agreed within 0.13 meV per atom in nine of ten, but about one magnetic run in fifty ended in another state."}, "notes": ["The moments are spins alone, and a site's is that within a sphere whose radius is about 0.4 of its atom's shortest bond. That holds only a third to three quarters of a 4d or 5d ion's spin.", "A label such as Br4 counts that element's sites, in the structure's order.", "The values with spin–orbit coupling rest on a further run, with no atom moved and the spins started along c. All the others leave it out.", "A measured crystal that otherwise matches it is reported with a distortion to a lower symmetry, which the calculated one lacks.", "Without a U, the gap in r²SCAN+rVV10 of a compound with moments on an open d shell can be several times too narrow.", "With spin–orbit coupling a gap in r²SCAN+rVV10 is usually too narrow, so it needn't be nearer the real one than the gap without.", "The magnetic orders were compared without spin–orbit coupling, which is strong on Os, and can change which is lowest."], "caution": "Some of these results are doubtful; see the notes after them.", "values": {"magnetic_order": "antiferromagnetic", "kind_of_order_is_decided_in_this_method": true, "net_moment_μB_per_formula_unit": 0.0, "site_moments_μB": {"Os": [0.42, -0.42], "Br4": [0.03, -0.03]}, "with_spin_orbit": {"sizes_of_spin_moments_μB": {"Os": 0.4}}, "without_it_on_the_same_k_points": {"sizes_of_spin_moments_μB": {"Os": 0.42}}, "list_of_orders": [{"order": "the ground state's order (spins opposed in all of the Os–Os pairs at 6.74 Å, all at 7.06 Å and none at 7.23 Å)", "energy_meV_per_magnetic_atom": -2.5}, {"order": "spins opposed in none of the Os–Os pairs at 6.74 Å, half at 7.06 Å and all at 7.23 Å", "energy_meV_per_magnetic_atom": -2.0}, {"order": "spins opposed in all of the Os–Os pairs at 6.74 Å, none at 7.06 Å and none at 7.23 Å", "energy_meV_per_magnetic_atom": -1.5}, {"order": "spins opposed in half of the Os–Os pairs at 6.74 Å, all at 7.06 Å and all at 7.23 Å", "energy_meV_per_magnetic_atom": -0.9}, {"order": "parallel spins", "energy_meV_per_magnetic_atom": 0}]}, "structure": {"cell": {"a": 13.989, "b": 10.606, "c": 7.234}, "sites": [["K", "8d", 0.1423, 0.001, 0.1715], ["Os", "4c", 0.1135, 0.25, 0.6854], ["C", "4c", 0.0185, 0.25, 0.513], ["O", "4c", 0.4637, 0.25, 0.1063], ["Br", "4c", 0.0041, 0.25, 0.9623], ["Br", "4c", 0.2322, 0.25, 0.4251], ["Br", "4c", 0.2586, 0.25, 0.9112], ["Br", "8d", 0.1141, 0.014, 0.6941]], "relaxed_in": "r²SCAN+rVV10", "starting_structure": "a measured one from the Crystallography Open Database"}, "ground_state": {"method": "r²SCAN+rVV10", "program": "dft", "energy_above_hull_meV_per_atom": 0}, "notes_on_the_results": {"notes": ["By their coarse meshes of k-points, the list's energies can be several meV off.", "The crystal's relaxation began in space group Pna2_1 with 40 atoms in the primitive cell, and ended within 0.03 Å of the higher symmetry of space group Pnma.", "Spins are opposed in all of the Os–Os pairs at 6.74 Å and in all at 7.06 Å. The spins form (100) layers 3.2 to 3.8 Å apart, two up and two down. With its spins parallel, the net moment is 1.00 μB per formula unit, which counts the spin outside the spheres too.", "This is the lowest state found from 13 collinear starts. The list's distances and energies, per Os, are from rougher runs with fewer k-points, on the structure relaxed from parallel spins. With the two compared states relaxed and with the full k-points, this state lies 2.6 meV per Os below parallel spins. The list leaves out further states, from −0.9 up.", "The ground state's band edges weren't searched for again with spin–orbit coupling, so its gap with that may be too wide."]}}